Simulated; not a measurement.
{"formula": "Ba2Sr3InAl5", "space_group": "P-6m2", "property": "surface energy and work function", "of": {"face": "(1 0 -1 1)", "terminations": ["BaAl, with 2 Sr at 0.68 Å beneath it as cut", "Al, with Sr at 0.10 Å beneath it as cut"]}, "method": {"name": "r²SCAN on a slab", "program": "dft", "known_error": "In our r²SCAN tests, work functions were 0.2 eV too low on average and up to 0.7 (37 faces of 16 crystals), and five elements' mean surface energies within 21% of measurement; compounds' are untested."}, "notes": ["The surface stress is rough: in our test on one face of a metal, it went from 0.8 to 1.9 N/m with the mesh and the thickness.", "The slab's two sides differ, so its energy and stress are their means, and any pair of numbers is in the order of the terminations.", "The slab is bare and stoichiometric. A learned potential (PET-OMat) chose its cut and starting positions, from which r²SCAN relaxed it, with its middle held. A reconstruction may have been missed, and no other thickness was tried."], "structure": {"cell": {"a": 5.942, "c": 11.029}, "sites": [["Ba", "2g", 0, 0, 0.1979], ["Sr", "1c", "1/3", "2/3", 0], ["Sr", "2i", "2/3", "1/3", 0.3305], ["In", "1e", "2/3", "1/3", 0], ["Al", "2h", "1/3", "2/3", 0.3151], ["Al", "3k", 0.1593, 0.8407, 0.5]], "relaxed_in": "r²SCAN", "starting_structure": "a calculated one from the Open Quantum Materials Database", "slab": {"atoms": 33, "thickness_A": 14.0, "surface_cell": {"a": 5.94, "b": 12.53, "gamma": 76.3}}}, "values": {"mean_surface_energy_J_per_m2": 0.7, "work_function_eV": [2.33, 2.7], "mean_tensile_surface_stress_averaged_over_directions_N_per_m": 0.5, "outer_atoms_move_out_from_slab_middle_A": [{"Al": -0.43, "Ba": 0.08}, {"Al": -0.15}]}, "ground_state": {"method": "r²SCAN", "program": "dft", "energy_above_hull_meV_per_atom": 0, "magnetic_order": "none"}, "notes_on_the_results": {"notes": ["The cut breaks 13.8 Sr–Al (3.43 to 3.51 Å), 8.3 Ba–Sr (3.73 to 4.07 Å), 5.5 Al–Al (2.71 to 3.10 Å), 4.1 Ba–In (4.07 Å), 2.8 Ba–Al (3.67 Å), 1.4 Ba–Ba (4.37 Å), 1.4 Sr–In (3.43 Å) and 1.4 Sr–Sr (3.74 Å) bonds per nm², for the two new faces together.", "Another cut of this face gives 0.69 J/m², as the mean of its two sides."]}, "run_times": {"this_property": ["The learned potential PET-OMat, first guess at the structure, which DFT may not use (11 atoms): 9 s on 4 vCPUs (AMD EPYC).", "The learned potential PET-OMat, screening and relaxations of candidate slabs, 3 runs (at most 112 atoms): from 69 s (1 face) to 3.5 min (12 faces) on 16 vCPUs, summing to 5.9 min.", "r²SCAN relaxation in a fixed cell, 7 runs (cell with vacuum): from 17 s (11 atoms, 49 k-points, 4 steps) to 3.3 min (33 atoms, 21 k-points, 5 steps) on 16 vCPUs, summing to 9.7 min.", "r²SCAN single point, 2 runs (11 atoms): 36 s (100 k-points, cell with vacuum) and 48 s (600 k-points) on 4 vCPUs (Intel Xeon).", "r²SCAN single point, 10 runs: from 45 s (22 atoms, 50 k-points, cell with vacuum) to 2.3 min (33 atoms, 50 k-points, cell with vacuum) on 16 vCPUs (Intel Xeon), summing to 14 min.", "Together these used 8.0 vCPU-hours.", "These runs were for 7 cuts of its faces together."]}}